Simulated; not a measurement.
{"formula": "Ti2FeIr2AuAl2", "space_group": "P-4m2", "property": "Bader charges", "method": {"name": "r²SCAN, with Bader's analysis of the density", "program": "our DFT code", "known_error": "In our tests on over 100 crystals, our DFT code's and VASP's mean charges of an element differed by 0.01 e in the median, and by about 0.3 e at most, in perchlorates, where our DFT code's match a calculation with all the electrons."}, "notes": ["Sites are numbered by element in the order of the structure's list, and are given only where an element's atoms differ by 0.05 e or more.", "A Bader charge is not an oxidation state: in a salt it's usually smaller, and in an alloy it also counts how the atoms share the space.", "Our own script averages the atoms' charges, and gives any maximum of the density on a bond between two like atoms of a non-metal or metalloid to those atoms.", "Electrons between the atoms, as in an electride, count as an atom's unless the density has a maximum there.", "The values leave out spin–orbit coupling.", "The remaining notes are on the crystal's structure and ground state.", "r²SCAN puts the magnetic metals Cr, Fe and Co too low in energy beside many of their compounds, so one that has been made can seem unstable, most of all where that element is among its competing phases.", "r²SCAN can give a metal moments that are too large, or that the real one lacks, and can choose the wrong order."], "structure": {"cell": {"a": 4.272, "c": 6.323}, "sites": [["Ti", "2g", 0, 0.5, 0.2325], ["Fe", "1a", 0, 0, 0], ["Ir", "1b", 0.5, 0.5, 0], ["Ir", "1d", 0, 0, 0.5], ["Au", "1c", 0.5, 0.5, 0.5], ["Al", "2g", 0, 0.5, 0.76]], "relaxed_in": "r²SCAN", "starting_structure": "a calculated one from the Open Quantum Materials Database"}, "values": {"mean_charges_e": {"Ti": 1.49, "Fe": -0.54, "Ir": -2.45, "Au": -1.33, "Al": 1.89}, "charges_of_unlike_sites_e": {"Ir1": -2.75, "Ir2": -2.14}, "mean_basin_volumes_Å3": {"Ti": 9.1, "Fe": 14.5, "Ir": 24.8, "Au": 21.0, "Al": 6.0}}, "ground_state": {"method": "r²SCAN", "program": "our DFT code", "energy_above_hull_meV_per_atom": 75, "magnetic_order": "antiferromagnetic"}, "run_times": {"this_property": ["Our DFT code, r²SCAN single point with Bader charges (16 atoms, 360 k-points, spin-polarised): 59 s on 16 vCPUs (AMD EPYC)."]}}